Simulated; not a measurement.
{"formula": "BaPtBi", "space_group": "P-6m2", "property": "orbital make-up of the electronic states", "method": {"name": "r²SCAN+rVV10, with Löwdin's projections of the states", "program": "our DFT code", "known_error": "In our tests on 61 crystals, our DFT code and VASP agreed within 0.05 eV on a centre and 1 point on a share nine times in ten, but another choice of orbitals often changes a share by 10 to 60% of itself, and typically moves a centre by 0.1 eV, or by 0.3 for an early metal's d and 0.7 for a metal's p."}, "notes": ["Our DFT code projects the states on free atoms' orbitals, made orthogonal by Löwdin's method, and our own script averages over energy, so counts and shares are approximate.", "A shell's centre is the mean energy of the middle 80% of its filled states, over all its element's atoms, and its marks are the means around their 10% and 90% points. Its count includes its share of the bonds, so a formally empty shell has one too.", "Energies are from the Fermi level, and states are counted down to −12 eV, or −17 for Ba 5p, Bi 6s and Bi 6p. A shell may have gaps between its marks, so its centre is a mean and needn't be a level. Weight in a distant band can pull a mark far out, and the centre too.", "Densities of states are of both spins, and are converged to about 5%, except beside narrow peaks and in dips. Those at the Fermi level are averaged over about 0.1 eV, so beside a steep edge they take in its tail.", "The rest of the states lies in shells that aren't named, such as most elements' outer s, or in no orbital, as between the atoms. Most metals' empty p shells aren't projected on, so their neighbours' counts and shares take in part of that weight.", "The empty d shell of Ba is projected on for the shares, and not for the counts.", "The d shell of Ba is wide enough to take in part of the neighbours' states, so its weight at the Fermi level can be too high.", "These states are calculated without spin–orbit coupling, which would split Ba 5p, Bi 6p and Pt 5d."], "caution": "The crystal's structure or ground state is in some doubt; see the notes after the results.", "values": {"filled_shells": {"Ba 5p": {"electrons_per_atom": 6.0, "centre_eV": -13.4, "lower_mark_eV": -13.6, "upper_mark_eV": -12.9}, "Pt 5d": {"electrons_per_atom": 9.3, "centre_eV": -2.52, "lower_mark_eV": -3.8, "upper_mark_eV": -1.3}, "Bi 6s": {"electrons_per_atom": 1.8, "centre_eV": -10.82, "lower_mark_eV": -11.8, "upper_mark_eV": -7.0}, "Bi 6p": {"electrons_per_atom": 4.0, "centre_eV": -2.41, "lower_mark_eV": -4.6, "upper_mark_eV": -0.3}}, "states_at_the_fermi_level_per_eV_per_atom": 0.76, "mean_states_per_eV_per_atom_in_ranges_from_the_fermi_level": {"−1.5 to 0 eV": 0.72, "−0.3 to 0 eV": 0.76, "0 to 0.3 eV": 0.55, "0 to 1.5 eV": 0.33}, "shares_at_the_fermi_level_percent": {"Bi 6p": 46, "Pt 5d": 28, "Ba 5d": 18, "Bi 6s": 1, "the rest": 7}, "states_at_the_fermi_level_per_eV_per_atom_of_its_element": {"Ba 5d": 0.41, "Pt 5d": 0.63, "Bi 6s": 0.028, "Bi 6p": 1.06}}, "structure": {"cell": {"a": 4.702, "c": 14.467}, "sites": [["Ba", "1a", 0, 0, 0], ["Ba", "2g", 0, 0, 0.3327], ["Pt", "1d", "1/3", "2/3", 0.5], ["Pt", "2i", "2/3", "1/3", 0.1689], ["Bi", "1f", "2/3", "1/3", 0.5], ["Bi", "2h", "1/3", "2/3", 0.1629]], "relaxed_in": "r²SCAN+rVV10", "starting_structure": "a calculated one from the Alexandria database"}, "ground_state": {"method": "r²SCAN+rVV10", "program": "our DFT code", "energy_above_hull_meV_per_atom": 15, "magnetic_order": "ferromagnetic", "kind_of_order_is_decided_in_this_method": false}, "notes_on_the_results": {"notes": ["Within 1.5 eV of the Fermi level the density of states, per eV and atom and averaged over about 0.1 eV, is highest (0.99) at −0.40 eV. It stays above half of that from −1.23 to +0.18 eV. Within 1.5 eV of the Fermi level it is lowest (0.16) at +0.80 eV.", "The remaining notes are on the crystal's structure and ground state.", "Another structure of this formula, one built by analogy with a form of BaPtSb, in space group P-6m2 too but with its atoms arranged differently, lies 5 meV per atom below the crystal.", "The magnetic order is undecided, since a rougher run with opposed spins, which are slight within the atomic spheres, ended near or below parallel spins and wasn't followed up. DFT often gives a metal weak moments that the real one lacks, so this one's may not be real."]}, "run_times": {"this_property": ["Our DFT code, r²SCAN+rVV10 single point with density of states, 2 runs (9 atoms, 243 k-points, 1,280-point k-mesh for the density of states, spin-polarised): 74 to 80 s each on 16 vCPUs (AMD EPYC).", "Of these, the runs added for the analysis of the shells (methods run: r²SCAN+rVV10) used 21 vCPU-minutes.", "Of these, the runs added for the analysis of the Fermi level (methods run: r²SCAN+rVV10) used 20 vCPU-minutes.", "A calculation may also rest on runs that weren't added for it."]}}